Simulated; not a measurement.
{"formula": "In2GaAlS4", "space_group": "I-4", "property": "band gap", "method": {"name": "HSE06, without phonons or spin–orbit coupling, but for the values that name the coupling", "program": "dft", "known_error": "In our tests on 150 semiconductors to which it gave 1 to 4 eV, HSE06 missed the measured gap by 0.3 eV on average, and was up to about 1 eV too narrow in ionic ones."}, "notes": ["HSE06's band edges were sought on its k-mesh, at points where the ground state's bands lie at or near their edges, and where its own levels pointed to a narrower gap. So a place that symmetry doesn't fix is usually taken from those bands, and is only rough.", "In our tests on 16 gaps under 4 eV, HSE06 with the coupling was 0.2 eV narrower than measured on average, and it can be 1 eV narrower in an ionic crystal.", "Coordinates of k are in the reciprocal axes of the conventional cell."], "structure": {"cell": {"a": 6.903, "c": 8.085}, "sites": [["In", "2a", 0, 0, 0], ["In", "2c", 0, 0.5, 0.25], ["Ga", "2b", 0, 0, 0.5], ["Al", "2d", 0, 0.5, 0.75], ["S", "8g", 0.156, 0.2509, 0.6274]], "relaxed_in": "r²SCAN+rVV10", "starting_structure": "a calculated one from the Alexandria database"}, "values": {"band_gap_eV": 1.99, "gap_type": "indirect", "valence_top_at": "near k = (0, 0, 0.8)", "conduction_bottom_at": "near k = (0.52, 0.01, 0.01)", "least_direct_gap_eV": 2.38, "least_direct_gap_at": "near k = (0.67, 0, 0)", "band_gap_with_spin_orbit_eV": 1.9}, "ground_state": {"method": "r²SCAN+rVV10", "program": "dft", "energy_above_hull_meV_per_atom": 147, "band_gap_eV": 1.63, "magnetic_order": "none"}, "notes_on_the_results": {"notes": ["The gap with spin–orbit coupling is HSE06's, less the 0.09 eV that the coupling takes from the gap in r²SCAN on this structure."]}, "run_times": {"this_property": ["HSE06 single point with band energies (8 atoms, 4×4×4 k-mesh, bands at 4 k-points): 19 s on 16 vCPUs (AMD EPYC).", "r²SCAN single point, 2 runs (8 atoms): 6 s (4×4×4 k-mesh) and 9 s (192 k-points) on 4 vCPUs (AMD EPYC).", "r²SCAN single point with band energies, 3 runs (8 atoms, 4×4×4 k-mesh): from 9 s (bands at 40 k-points) to 10 s (bands at 15 k-points) on 4 vCPUs (AMD EPYC), summing to 29 s.", "r²SCAN+SOC single point with band energies (8 atoms, 4×4×4 k-mesh, with a search for the band edges over many further k-points): 20 s on 16 vCPUs (AMD EPYC).", "Together these used 13 vCPU-minutes.", "Of these, the runs added for a study of the band edges with spin–orbit coupling (methods run: r²SCAN, r²SCAN+SOC) used 8.3 vCPU-minutes.", "A calculation may also rest on runs that weren't added for it."]}}